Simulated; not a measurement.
{"formula": "C16H15AgN4O3S", "space_group": "P-1", "property": "refractive index and optical absorption", "method": {"name": "r²SCAN+rVV10 by independent particles, moved to HSE06's gap, without excitons, local fields, phonons or spin–orbit coupling", "program": "dft", "known_error": "In our tests on 54 crystals with direct gaps over 1.2 eV, it missed the refractive index measured below the gap by 3% on average, while Abbe numbers were about a quarter too high, and absorption near the edge was often only half the measured."}, "notes": ["Local fields would lower the index and the absorption most for light polarised perpendicular to its chains.", "The onsets share the error of HSE06's gap. In our tests on 80 compounds of Cu or Ag, HSE06 missed the measured gap by 0.35 eV on average, and was usually too narrow.", "Coordinates of k are in the reciprocal axes of the conventional cell.", "The remaining notes are on the crystal's structure and ground state.", "r²SCAN+rVV10 puts Cu's and Ag's filled d levels too high, so such a compound's gap is typically 0.6 to 1.1 eV too narrow, and can close."], "structure": {"cell": {"a": 6.834, "b": 9.959, "c": 12.676, "alpha": 89.19, "beta": 100.85, "gamma": 96.14}, "sites": [["Ag", "2i", 0.0749, 0.0782, 0.1959], ["C", "2i", 0.0732, 0.3935, 0.3121], ["C", "2i", 0.0794, 0.5259, 0.3426], ["C", "2i", 0.0906, 0.4015, 0.6835], ["C", "2i", 0.1105, 0.6683, 0.7441], ["C", "2i", 0.1245, 0.6501, 0.0893], ["C", "2i", 0.2343, 0.9072, 0.4362], ["C", "2i", 0.2769, 0.8175, 0.5185], ["C", "2i", 0.2703, 0.4596, 0.7402], ["C", "2i", 0.2827, 0.5962, 0.7709], ["C", "2i", 0.3637, 0.9223, 0.3619], ["C", "2i", 0.3783, 0.1109, 0.7164], ["C", "2i", 0.4447, 0.7424, 0.5285], ["C", "2i", 0.4337, 0.6915, 0.8232], ["C", "2i", 0.4275, 0.2445, 0.5436], ["C", "2i", 0.4496, 0.9391, 0.8603], ["C", "2i", 0.4676, 0.1533, 0.6292], ["O", "2i", 0.07, 0.1562, 0.8605], ["O", "2i", 0.1398, 0.2355, 0.0466], ["O", "2i", 0.1782, 0.8968, 0.0254], ["N", "2i", 0.1546, 0.7976, 0.7774], ["N", "2i", 0.3495, 0.8075, 0.8247], ["N", "2i", 0.3525, 0.0042, 0.2761], ["N", "2i", 0.4908, 0.0191, 0.7691], ["H", "2i", 0.0092, 0.573, 0.1059], ["H", "2i", 0.0736, 0.2965, 0.6592], ["H", "2i", 0.1069, 0.9655, 0.428], ["H", "2i", 0.181, 0.8035, 0.5776], ["H", "2i", 0.1937, 0.6181, 0.0244], ["H", "2i", 0.2021, 0.3367, 0.3304], ["H", "2i", 0.2173, 0.5775, 0.3871], ["H", "2i", 0.237, 0.6725, 0.1617], ["H", "2i", 0.2501, 0.1383, 0.7465], ["H", "2i", 0.3005, 0.303, 0.5352], ["H", "2i", 0.351, 0.9904, 0.9004], ["H", "2i", 0.3984, 0.4023, 0.7607], ["H", "2i", 0.4091, 0.0744, 0.0866], ["H", "2i", 0.4107, 0.3128, 0.1407], ["H", "2i", 0.4694, 0.6723, 0.5947], ["S", "2i", 0.0149, 0.8007, 0.0488]], "relaxed_in": "r²SCAN+rVV10", "starting_structure": "a measured one from the Crystallography Open Database"}, "values": {"refractive_index_at_long_wavelengths": 1.77, "electronic_permittivity": 3.14, "refractive_index_at_589_nm": 1.83, "refractive_index_at_589_nm_by_polarisation": {"at 21° from c": 1.75, "at 47° from a": 1.82, "at 43° from a": 1.92}, "birefringence_at_long_wavelengths": 0.142, "birefringence_at_589_nm": 0.179, "abbe_number": 17, "onset_of_direct_absorption_at_1_per_μm_eV": 3.45, "onset_above_band_gap_eV": 0.08, "onset_of_direct_absorption_at_10_per_μm_eV": 3.83, "direct_absorption_at_589_nm_per_μm": 0, "efficiency_of_an_ideal_solar_cell_0.5_μm_thick_by_direct_absorption_percent": 1.4}, "ground_state": {"method": "r²SCAN+rVV10", "program": "dft", "energy_above_hull_meV_per_atom": 260, "magnetic_order": "none"}, "notes_on_the_results": {"notes": ["Every transition is moved up by 0.86 eV, which makes the least direct gap 3.44 eV, as in HSE06. The band gap in HSE06 is 3.37 eV, and without phonons nothing is absorbed between the two.", "The transition across r²SCAN+rVV10's least direct gap, at a point near k = (0.17, 0.37, 0.21), is weak: its Kane energy 2|p|²/m is 0.08 eV, as a mean over polarisations. The first transition at that point whose mean Kane energy is 1 eV or more lies 1.36 eV higher.", "Some polarisation reaches 1 per μm at 3.44 eV, and at 4.16 eV all of them do, a spread of 0.72 eV. The first polarisation lies at 27° from a and the last at 47° from c, 86° apart.", "Up to 10 eV, the mean ε₂, smoothed by 0.1 eV, has peaks of 4.1 at 5.3 eV, 1.7 at 7.0 eV and 1.5 at 8.0 eV."]}, "run_times": {"this_property": ["HSE06 single point with band energies (80 atoms, 12 k-points, bands at 7 k-points): 58 s on 32 vCPUs (AMD EPYC).", "r²SCAN+rVV10 single point with independent-particle optics (80 atoms, 24 k-points, 12-point k-mesh for the optics, 341 bands, k·p interpolation between the k-points): 80 s on 16 vCPUs (AMD EPYC).", "r²SCAN+rVV10 single point with independent-particle optics (80 atoms, 24 k-points, 1 k-point for the optics, 114 empty bands): 51 s on 16 vCPUs (AMD EPYC).", "Together these used 66 vCPU-minutes."]}}